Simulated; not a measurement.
{"formula": "CaReO4Cl", "space_group": "C2/m", "property": "electric field gradients and quadrupole couplings", "method": {"name": "r²SCAN", "program": "dft", "known_error": "In our tests on 74 crystals, 83 quadrupole couplings of various elements lay typically 10% from the measured ones, and within 25% four times in five, though small ones can be far off."}, "notes": ["The gradients are for atoms at rest. Vzz is the tensor's principal value of largest size. A coupling is the size of eQVzz/h, for the isotope's tabulated quadrupole moment Q (Stone, IAEA, INDC(NDS)-0833, 2021). A site's number counts its element's sites in the structure's order. The gradients are calculated with harder PAW data than usual, which can change the gradients at elements other than Re by about a tenth.", "Spin–orbit coupling is left out, which can move the gradients at and beside Re. In our tests it moved some heavy elements' by next to nothing, and Bi's in Bi₂Se₃ by over half.", "The remaining notes are on the crystal's structure and ground state.", "The gap in r²SCAN is typically 20 to 30% too narrow, by our tests."], "caution": "Some of these results are doubtful; see the notes after them.", "values": {"sites": {"Ca": {"Vzz_1e21_V_per_m2": -0.9, "asymmetry": 0.51, "isotope": "43Ca", "quadrupole_coupling_size_MHz": 0.884, "highest_NQR_line_MHz": 0.184}, "Re": {"Vzz_1e21_V_per_m2": -0.49, "asymmetry": 0.25, "Vzz_axis": "at 34° to its shortest bond (to O)", "isotope": "187Re", "quadrupole_coupling_size_MHz": 22.8, "highest_NQR_line_MHz": 6.74}, "O1": {"Vzz_1e21_V_per_m2": 3.01, "asymmetry": 0.12, "isotope": "17O", "quadrupole_coupling_size_MHz": 1.86, "highest_NQR_line_MHz": 0.557}, "O2": {"Vzz_1e21_V_per_m2": 3.18, "asymmetry": 0.07, "isotope": "17O", "quadrupole_coupling_size_MHz": 1.97, "highest_NQR_line_MHz": 0.589}, "O3": {"Vzz_1e21_V_per_m2": 3.19, "asymmetry": 0.2, "isotope": "17O", "quadrupole_coupling_size_MHz": 1.97, "highest_NQR_line_MHz": 0.587}, "Cl": {"Vzz_1e21_V_per_m2": -2.33, "asymmetry": 0.81, "isotope": "35Cl", "quadrupole_coupling_size_MHz": 4.61, "highest_NQR_line_MHz": 2.54}}}, "structure": {"cell": {"a": 10.475, "b": 7.403, "c": 8.331, "beta": 115.51}, "sites": [["Ca", "4i", 0.1986, 0, 0.1752], ["Re", "4i", 0.388, 0, 0.7177], ["O", "4i", 0.3252, 0, 0.489], ["O", "4i", 0.4291, 0, 0.185], ["O", "8j", 0.1717, 0.3108, 0.2152], ["Cl", "4i", 0.0585, 0, 0.8206]], "relaxed_in": "r²SCAN", "starting_structure": "a calculated one from the Alexandria database"}, "ground_state": {"method": "r²SCAN", "program": "dft", "energy_above_hull_meV_per_atom": 11, "magnetic_order": "none"}, "notes_on_the_results": {"notes": ["By Löwdin's projections, Re's d orbitals hold 4.55 electrons, and dxy + dx²−y² − (dxz + dyz)/2 − dz² is +0.01, with z along the axis of Vzz. These counts move charge from anions to cations, so they compare only between sites with like neighbours, and to about 0.03 electron. A positive imbalance makes Vzz more positive, but uneven p orbitals, which aren't counted, often outweigh it.", "Where the asymmetry is near 1, Vzz's sign and axis say little."]}, "run_times": {"this_property": ["r²SCAN single point with electric field gradients (14 atoms, 144 k-points, 800 eV cutoff): 25 s on 16 vCPUs (Intel Xeon).", "r²SCAN single point (14 atoms, 144 k-points): 7 s on 16 vCPUs (Intel Xeon).", "Together these used 8.5 vCPU-minutes."]}}